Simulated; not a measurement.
{"film": "amorphous Ga–Zn oxide (Ga:Zn = 1:1)", "defect": "one added H", "method": "Plane-wave PAW DFT in VASP 6.6.1, with the potentials In_d, Ga_d_GW, Zn, O and H, at 450 eV, in a periodic amorphous cell of about 72 metal atoms, made self-consistent at the one k-point (¼, ¼, ¼). Each run begins with a rough one in PBEsol, which in a charged cell gives a BRMIX warning, as it starts from neutral atoms. Every run is a single point at a structure that r²SCAN relaxed in our DFT code, in a cell that a learned potential had quenched. A defect's structure is a minimum from a search about one site. It needn't be the lowest there, nor its charge the stable one. The cell has one defect for about 100 O, and a uniform background cancels any charge. Its O are matched to the perfect film's by the least movement, which also names any vacant site, and a distance from the defect is from the nearest of that site and its H. r²SCAN and LAK are meta-GGAs, and HSE06 is a screened hybrid. A hyperfine coupling, as ESR or ENDOR sees it, is between the cell's one unpaired electron and a nucleus, with the atoms at rest, scalar relativity and no spin–orbit coupling. It has an isotropic (Fermi contact) part and a dipolar one, and its principal values include both. The core's polarisation is included for O, and left out for the metals. The nuclear g-factors are 5.586 for ¹H, −0.758 for ¹⁷O, 1.231 for ¹¹⁵In, 1.344 for ⁶⁹Ga and 0.350 for ⁶⁷Zn, from PySCF's table. An atom's spin is that within its own sphere, so the atoms' spins add up to less than one, and H's small sphere holds only about 37% of a neutral H atom's. The spread is the share of the atoms over which the spin lies, by the participation ratio of their spins' sizes. The pattern's standard deviation is that in field of all the ESR lines together, resolved splittings included, from the couplings of all the cell's In, Ga and H, taken as those isotopes, over all directions, at a g of 2 and in a much greater field. It isn't one line's width, and where one nucleus gives most of it, ESR may see separate lines. In, Ga and Zn count as bonded to O within 2.65, 2.35 and 2.5 Å, and to H within 2.45, 2.2 and 2.25, and H to O within 1.3.", "film's_making": "The film is modelled by 8 cubic, periodic and stoichiometric cells of 162 atoms, with no surface and no hydrogen of their own. A learned potential cooled each from a melt, at 10 K/ps from 1,900 to 700 K, at no pressure. r²SCAN relaxed the cells to zero pressure, though a cube keeps a shear stress of about 1 GPa, and aged them: it put a vacancy (neutral, and +2) or a proton at each O, or a hydride beside each metal atom, relaxed, undid that and relaxed again, and kept any form that was over 0.04 eV lower with no O–O or metal–metal bond. A wider search can still find lower ones. A sputtered or ALD film isn't made so, and its structure may differ.", "known_errors": "Such a form is almost never the stable one, and many sites have none. Of about 2,100, 99% lay over the mean of the two neighbouring charges in HSE06, and a neutral H atom by 1.7 to 3.2 eV. In eight small radicals in r²SCAN, each element's largest principal values were on average within 3% of those of PySCF with all electrons. In another, whose spin lies in a p orbital of O, r²SCAN's isotropic part there was 50% too large, and HSE06's 4%. At a Zn with spin in its d shell, the core's term that is left out can exceed the isotropic coupling. In six defects' cells in r²SCAN, four k-points moved the largest isotropic coupling by at most 3%, though in three the gap closed, so a larger cell, which wasn't tried, might not hold the electron so. LAK's and HSE06's values are at r²SCAN's structure, and would differ at their own. No second code has repeated a film.", "lab_check": "Against the largest principal values at ten nuclei, of interstitial Zn in ZnSe, H in CaF₂, muonium in MgO and the radicals ZnH, GaO and InO, HSE06's median miss was 5%, with eight within 30%, which passes our bars of 15% and three quarters. r²SCAN's was 5%, and LAK's 6%. But the only Ga and In among them, in GaO and InO, were 46 and 68% too small in HSE06, 30 and 44% in r²SCAN, and 10 and 12% in LAK. We found no measured coupling of a vacancy, or in a film.", "series": "Hyperfine couplings: added H atoms in amorphous Ga–Zn oxide (Ga:Zn = 1:1)", "cell": {"name": "cell 3, site 128", "atoms_with_no_defect": "Ga36 Zn36 O90", "side_Å": 12.71, "film's_density_g/cm³": 5.17}, "charge": "0", "hydrogen_is": "H on metal", "about_this_form": ["This form is a minimum in r²SCAN, but not in HSE06. Relaxing it in HSE06 in our DFT code led to another structure, with a move of 1.1 Å and a formation energy about 0.2 eV lower. All values here, HSE06's included, are at r²SCAN's structure."], "electrons": "one fewer than O²⁻, OH⁻, H⁻ and H₂ need, as with a neutral H atom or a hole on O", "energy_over_the_mean_of_the_two_neighbouring_charges'_forms_(at_−1,_the_one_that_was_searched_as_H⁻_on_metal)_in_HSE06_in_dft,_which_is_positive_if_this_form_is_never_the_stable_one_eV": 2.24, "spin's_spread": {"r²SCAN": 0.053, "LAK": 0.054, "HSE06": 0.041}, "atom_with_the_most_spin_in_its_sphere": {"r²SCAN": "H 162", "LAK": "H 162", "HSE06": "H 162"}, "nuclei,_which_are_any_H_and_the_atoms_with_the_most_spin_or_contact_density": [{"nucleus": "¹H of atom 162", "neighbours_(and_how_many_O_each_metal_has)": "Zn at 1.77 Å (3 O), Zn at 1.87 Å (4 O); nearest O at 2.51 and 2.60 Å", "spin_in_s,_p_and_d": {"r²SCAN": "0.191 0.001 0.000", "LAK": "0.187 0.000 0.000", "HSE06": "0.234 0.000 0.000"}, "isotropic_coupling_MHz": {"r²SCAN": 733, "LAK": 714, "HSE06": 884}, "principal_values_MHz": {"r²SCAN": [732, 733, 736], "LAK": [713, 713, 715], "HSE06": [883, 883, 886]}}, {"nucleus": "¹⁷O of atom 103", "neighbours_(and_how_many_O_each_metal_has)": "Ga at 1.85 Å (4 O), Zn at 1.87 Å (4 O), Zn at 1.94 Å (4 O)", "from_the_defect_Å": 2.51, "in_the_perfect_film": "Ga at 1.83 Å (4 O), Zn at 1.87 Å (4 O), Zn at 1.91 Å (4 O)", "moved_from_there_Å": 0.08, "spin_in_s,_p_and_d": {"r²SCAN": "0.004 0.102 0.000", "LAK": "0.004 0.106 0.000", "HSE06": "0.004 0.107 0.000"}, "isotropic_coupling_MHz": {"r²SCAN": -28.3, "HSE06": -24.9}, "principal_values_MHz": {"r²SCAN": [-8.3, -8.6, -67.9], "LAK": [-13.4, -13.7, -71.3], "HSE06": [-3.9, -4.3, -66.5]}}, {"nucleus": "¹⁷O of atom 101", "neighbours_(and_how_many_O_each_metal_has)": "Ga at 1.84 Å (4 O), Zn at 1.86 Å (3 O), Zn at 1.87 Å (4 O)", "from_the_defect_Å": 2.8, "in_the_perfect_film": "Zn at 1.84 Å (3 O), Ga at 1.86 Å (4 O), Zn at 1.88 Å (4 O)", "moved_from_there_Å": 0.12, "spin_in_s,_p_and_d": {"r²SCAN": "0.002 0.085 0.000", "LAK": "0.002 0.089 0.000", "HSE06": "0.002 0.077 0.000"}, "isotropic_coupling_MHz": {"r²SCAN": -14.0, "HSE06": -10.9}, "principal_values_MHz": {"r²SCAN": [2.4, 2.5, -46.8], "LAK": [-2.2, -2.3, -51.0], "HSE06": [4.3, 4.4, -41.4]}}, {"nucleus": "⁶⁷Zn of atom 66", "neighbours": "O at 1.86, 1.92 and 1.96 Å; H at 1.77 Å; nearest metal Zn at 3.06 Å", "from_the_defect_Å": 1.77, "in_the_perfect_film": "O at 1.84, 1.90 and 1.97 Å; nearest metal Ga at 3.05 Å", "moved_from_there_Å": 0.93, "spin_in_s,_p_and_d": {"r²SCAN": "-0.008 0.019 0.064", "LAK": "-0.009 0.017 0.068", "HSE06": "-0.008 0.024 0.056"}, "isotropic_coupling_MHz": {"r²SCAN": -38.1, "LAK": -40.5, "HSE06": -40.2}, "principal_values_MHz": {"r²SCAN": [-16.6, -44.5, -53.3], "LAK": [-18.4, -46.7, -56.3], "HSE06": [-17.9, -47.8, -54.9]}}, {"nucleus": "⁶⁷Zn of atom 54", "neighbours": "O at 1.94, 1.94, 1.98 and 2.15 Å; H at 1.87 Å; nearest metal Ga at 2.98 Å", "from_the_defect_Å": 1.87, "in_the_perfect_film": "O at 1.91, 1.93, 1.95 and 2.15 Å; nearest metal Ga at 2.94 Å", "moved_from_there_Å": 0.14, "spin_in_s,_p_and_d": {"r²SCAN": "-0.010 -0.003 0.073", "LAK": "-0.011 -0.005 0.077", "HSE06": "-0.011 -0.003 0.061"}, "isotropic_coupling_MHz": {"r²SCAN": -45.4, "LAK": -45.8, "HSE06": -51.2}, "principal_values_MHz": {"r²SCAN": [-31.5, -44.4, -60.2], "LAK": [-31.3, -44.6, -61.6], "HSE06": [-38.2, -51.4, -64.0]}}, {"nucleus": "⁶⁷Zn of atom 52", "neighbours": "O at 1.87, 1.96, 2.01 and 2.07 Å; nearest metal Ga at 2.76 Å", "from_the_defect_Å": 3.25, "in_the_perfect_film": "O at 1.87, 1.96, 2.01 and 2.08 Å; nearest metal Ga at 2.76 Å", "moved_from_there_Å": 0.06, "spin_in_s,_p_and_d": {"r²SCAN": "-0.001 -0.001 0.006", "LAK": "-0.001 -0.001 0.006", "HSE06": "-0.001 -0.001 0.003"}, "isotropic_coupling_MHz": {"r²SCAN": -4.5, "LAK": -5.7, "HSE06": -4.1}, "principal_values_MHz": {"r²SCAN": [-3.3, -4.4, -5.8], "LAK": [-4.4, -5.6, -7.0], "HSE06": [-3.4, -4.0, -5.0]}}, {"nucleus": "⁶⁹Ga of atom 33", "neighbours": "O at 1.84, 1.85, 1.89 and 1.89 Å; nearest metal Zn at 2.76 Å", "from_the_defect_Å": 3.62, "in_the_perfect_film": "O at 1.86, 1.86, 1.88 and 1.91 Å; nearest metal Zn at 2.76 Å", "moved_from_there_Å": 0.12, "spin_in_s,_p_and_d": {"r²SCAN": "-0.001 -0.002 0.002", "LAK": "-0.001 -0.002 0.002", "HSE06": "-0.001 -0.001 0.002"}, "isotropic_coupling_MHz": {"r²SCAN": -18.7, "LAK": -24.2, "HSE06": -14.6}, "principal_values_MHz": {"r²SCAN": [-17.2, -18.8, -19.9], "LAK": [-22.7, -24.4, -25.4], "HSE06": [-13.4, -14.7, -15.6]}}], "ESR_pattern's_standard_deviation_mT": {"whole": {"r²SCAN": 13.2, "LAK": 12.8, "HSE06": 15.8}, "without_the_nucleus_that_adds_most": {"r²SCAN": 1.2, "LAK": 1.5, "HSE06": 1.1}}, "run_times": ["r²SCAN single point with spin, and hyperfine couplings, in VASP (163 atoms): 1,073 s on 16 vCPUs (AMD EPYC).", "LAK single point with spin, and hyperfine couplings, in VASP (163 atoms): 1,252 s on 16 vCPUs (Intel Xeon).", "HSE06 single point with spin, and hyperfine couplings, in VASP (163 atoms): 3,552 s on 32 vCPUs (Intel Xeon)."]}